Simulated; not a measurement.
{"fragment": "CCCCC", "formula": "C5", "face": "Mo₃Si(110)", "about": "Part of a survey of atoms and small clusters of C, B, Si and P, some with N or O, which a precursor or co-reactant might leave in the thermal atomic layer deposition of Mo3Si on itself. The slab was cut from the crystal at rev-vdW-DF2's lattice (a = 4.891 Å), and is 6.7 Å thick, with its lowest 44% of atoms held and Si outermost. In rev-vdW-DF2 it had the lowest surface energy of 15 endings of 5 low-index faces that aren't polar, each in its smallest cell, at chemical potentials midway between those of the film's equilibria with its two neighbouring solids. In rev-vdW-DF2's tests of this slab with Cl, CO and an adatom, a finer k-mesh than the energies' moved an energy of adsorption by up to 0.008 eV (0.5%), a wider cell (where the site was the same) by 0.005 eV (0.3%), and more held layers by 0.05 eV (3.1%), where the percentages are of those energies' mean size.", "method": "Plane-wave PAW DFT. rev-vdW-DF2 made the structures and vibrations, from starts that learned potentials proposed, and r²SCAN+rVV10, optB88-vdW and RPBE are single points on those structures. optB88-vdW is close kin to rev-vdW-DF2, so their agreement shows little, and RPBE has no dispersion, so it binds large fragments too weakly. A star marks what is adsorbed. Each fragment is alone in its cell on a clean face, where a film that grows is crowded and rough. Energies are electronic, with no zero-point energy unless they say so. The slab is Mo48Si24, with its lowest 32 atoms held, in a cell of 1.35 nm² by 20 Å, with a dipole correction. Its k-mesh is 2×2 shifted for structures and 3×3 shifted for energies, which are extrapolated from a Gaussian smearing of 0.2 eV. Each energy had a search for lower electronic states. rev-vdW-DF2's also tested for a magnet, and the other methods have spin only where it found one. Free molecules and solids were relaxed in rev-vdW-DF2 too, in cells and meshes of their own, and each method has one cutoff for them and the slab. Atoms count as bonded within 1.22 times the sum of their covalent radii plus 0.1 Å, and hollows of different stacking aren't told apart. Wavenumbers are with the slab held still, so by the reduced mass the stretch of a bond to one of its atoms is too low, by up to about half where that atom is much the lighter.", "search": "The learned potential PET-MAD relaxed 112 starts, which were made by docking it at random sites. It then tried 96 changes to the lowest. Another learned potential relaxed 144 more starts. DFT relaxed 4 of the proposed structures.", "known_errors": ["Against 9 binding energies of H, O and small molecules on Ru, Rh and Ir, derived from measurements, the mean absolute error was 0.33 eV (29% of the mean size) in rev-vdW-DF2, 0.49 (43%) in r²SCAN+rVV10, 0.33 (29%) in optB88-vdW and 0.29 (25%) in RPBE. In rev-vdW-DF2, all of them were too strong. RPBE's error is mostly that of NH₃ and two alkanes, which it binds too weakly or not at all. In rev-vdW-DF2, 7 differences between them of over 0.2 eV (0.61 on average) were 25% off, and 100% had the right sign. So rev-vdW-DF2 missed our pass mark (0.2 eV and 25%, with differences under 50% off and 85% right in sign). Trends between faces are barely tested. No measured case had a halogen, a precursor or a large ligand, or was on Mo or a compound.", "No measured case had B, Si, P, a bare cluster or a C–C scission, and the error in an energy of formation grows with each atom.", "A random 75 early fragments were searched again, about three times as hard and from another seed. In rev-vdW-DF2 that found a state over 0.1 eV lower (3% of a mean formation energy) in 6 of them, by at most 0.8 eV. The larger ones among them had had about 50 to 65 starts on PET-MAD, where later ones have 112."], "formation_energy_eV": {"reaction": "5 CH4(g) → CCCCC* + 10 H2(g)", "rev-vdW-DF2": 8.33, "r²SCAN+rVV10": 9.34, "optB88-vdW": 8.48, "RPBE": 10.11, "range": "1.78 eV, 20% of their mean size (1.01 eV without RPBE)", "signs": "agree"}, "formation_energy_per_atom_eV": {"rev-vdW-DF2": 1.67, "r²SCAN+rVV10": 1.87, "optB88-vdW": 1.7, "RPBE": 2.02}, "in_rev-vdW-DF2": {"bonded": "C to 2 Mo and 1 Si (×3); C to 1 Mo and 1 Si; C to 3 Mo", "bonds_to_the_slab_Å": {"C1–Si(s)": [1.8], "C1–Mo(s)": [2.18, 2.23], "C2–Si(s)": [1.96], "C2–Mo(s)": [2.52, 2.56], "C3–Si(s)": [1.93], "C3–Mo(s)": [2.34], "C4–Mo(s)": [2.16, 2.49, 2.57], "C5–Si(s)": [1.77], "C5–Mo(s)": [2.25, 2.27]}, "own_bonds_Å": {"C1–C2": 1.42, "C2–C3": 1.46, "C3–C4": 1.42, "C4–C5": 1.34}, "bader_charge_e": -4.15, "bader_charges_e": {"C1": -1.25, "C2": -0.65, "C3": -0.71, "C4": -0.39, "C5": -1.16}, "work_function_eV": {"clean": 4.7, "with_it": 4.76}, "d_band_centre_of_the_bonded_atoms_when_clean_eV": -0.35, "largest_move_of_a_slab_atom_Å": 0.28, "wavenumbers_cm-1": "272 294 327 352 371 419 462 507 536 582 723 1001 1143 1285 1566", "poses_and_their_eV_above_it_on_the_structures_mesh": [["C to 2 Mo and 1 Si (×3); C to 1 Mo and 1 Si; C to 3 Mo", 0.0], ["C to 2 Mo and 1 Si (×2); C to 1 Mo and 1 Si (×2); C to 1 Mo", 0.3], ["C to 3 Mo (×2); C to 1 Mo and 1 Si (×2); C to 2 Mo and 1 Si", 0.52], ["C to 3 Mo and 1 Si; C to 1 Mo and 1 Si (×2); C to 3 Mo; C to 2 Mo and 1 Si", 0.88]], "structure_Å": "C1 0.00 0.00 0.47; C2 -0.29 1.37 0.67; C3 -1.65 1.89 0.76; C4 -1.74 3.29 0.58; C5 -2.63 4.30 0.55; Mo(s) 0.79 0.62 -1.52; Mo(s) -1.71 -0.70 -0.68; Si(s) 0.81 -1.57 0.12; Mo(s) -1.25 2.09 -1.54; Si(s) 0.93 2.81 0.17; Si(s) -3.36 1.19 0.20; Mo(s) -3.24 3.56 -1.49; Mo(s) -0.72 4.82 -0.55; Si(s) -3.23 5.91 0.13"}, "run_times": ["a search for a fragment's poses with the learned potential PET-MAD (77 atoms): 385 s on 16 vCPUs (Intel Xeon).", "relaxations with a learned potential, and not DFT (77 atoms): 19 s on one shared H100.", "rev-vdW-DF2 relaxation of a slab, 5 runs (72 to 77 atoms): 31 to 181 s each on 16 vCPUs (AMD EPYC, Intel Xeon).", "rev-vdW-DF2 single point on a slab, with a search for lower electronic states, 3 runs (72 to 77 atoms): 20 to 358 s each on 16 vCPUs (AMD EPYC, Intel Xeon).", "r²SCAN+rVV10 single point on a slab, with a search for lower electronic states, 2 runs (72 to 77 atoms): 105 to 382 s each on 16 vCPUs (AMD EPYC, Intel Xeon).", "optB88-vdW single point on a slab, with a search for lower electronic states, 2 runs (72 to 77 atoms): 49 to 150 s each on 16 vCPUs (AMD EPYC, Intel Xeon).", "RPBE single point on a slab, with a search for lower electronic states, 2 runs (72 to 77 atoms): 42 to 78 s each on 16 vCPUs (AMD EPYC, Intel Xeon).", "rev-vdW-DF2 force constants of an adsorbate by finite differences in the DFT code (77 atoms): 1,182 s on 16 vCPUs (Intel Xeon)."]}